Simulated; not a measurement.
{"formula": "Sc4Ge2O", "space_group": "I4/mmm", "property": "thermal expansion", "method": {"name": "the quasi-harmonic approximation to first order (Grüneisen's relation), by finite displacements in r²SCAN", "program": "The DFT code for the forces and stresses, with our own scripts for the phonons and their sums", "known_error": "In our test of r²SCAN on 24 metals, mostly elements, the mean coefficient near 300 K was typically 10% from the measured one, and nine in ten were within 27%, while along an axis r²SCAN and PBEsol differed by up to 7 × 10⁻⁶/K in seven metals, and by 17 in a layered one."}, "notes": ["The phonons are frozen waves at 2 special wavevectors, in supercells of up to 28 atoms, with the crystal pulled and pushed by up to 0.8%.", "The wavevectors were chosen by the learned potential PET-OMat, which gives 16.3 × 10⁻⁶/K for the mean coefficient, on a structure that the potential relaxed and DFT didn't. In our tests such a set typically missed a denser one's mean coefficient by 1%, and one time in ten by 4%, and an axis by three times as much.", "The modes and the stiffness are kept as at 0 K, so above 300 K a real crystal's coefficient usually rises further than these do.", "In our test, a finer set of wavevectors typically moved the Grüneisen parameter of a group of modes by under 0.1, but by up to 0.4, and its mean frequency by up to 6%.", "In a metal the axes are much less sure than their mean.", "Left out are defects, melting and other changes of phase, and any anharmonicity beyond the modes' shift with strain.", "The spins are held in their order of 0 K at every temperature, so the change of volume as that order is lost, as in Invar, is left out too, as is their heat capacity.", "Heat's excitation of an ion's low-lying d or f levels isn't calculated, so where such levels are unequally filled the axes can be far off.", "In our test of r²SCAN on magnetic metals, the mean coefficient was 1% too high for Fe, 18% too high for Co, 19% too low for Ni (against values from memory), and 2.4 times the measured one for Cr, which is near its Néel point.", "The electrons are smeared by 0.25 eV, which weakens any anomaly that comes from the Fermi surface.", "A mean coefficient is over the directions, and at one temperature unless a range is named. The bulk moduli are Reuss's bound. Those at 0 and 300 K are the static lattice's at those temperatures' volumes, so they have only the softening that comes from swelling. The modes are grouped by frequency, and their Grüneisen parameters are weighted by heat capacity. Those, the thermal pressures and any compliances are at the volume of 0 K with zero-point motion, and the mean coefficient is the thermal pressure over three times the modulus there.", "The remaining notes are on the crystal's structure and ground state.", "r²SCAN can give a metal moments that are too large, or that the real one lacks, and can choose the wrong order."], "values": {"mean_linear_expansion_at_300_K_1e-6_per_K": 13.5, "expansion_by_axis_at_300_K_1e-6_per_K": {"a": 0.7, "b": 0.7, "c": 39}, "thermal_pressure_by_axis_at_300_K_MPa_per_K": {"a": 2.4, "b": 2.4, "c": 6.4}, "compliances_at_0_K_per_TPa": {"S11 + S12": 4.51, "S13": -1.59, "S33": 7.36}, "mean_linear_expansion_by_temperature_1e-6_per_K": {"100 K": 9.4, "200 K": 12.5, "300 K": 13.5, "400 K": 14.0, "500 K": null, "700 K": null, "1000 K": null, "1300 K": null}, "mean_linear_expansion_from_300_to_1000_K_1e-6_per_K": null, "fully_quasi_harmonic_expansion_at_300_K_1e-6_per_K": null, "mean_gruneisen_parameter_at_300_K": 1.94, "mean_frequency_by_third_of_the_modes_cm-1": {"lowest": 108, "middle": 167, "highest": 345}, "gruneisen_parameter_by_third_of_the_modes": {"lowest": 2.5, "middle": 1.8, "highest": 1.5}, "part_of_mean_expansion_by_third_of_the_modes_1e-6_per_K": {"lowest": 6.3, "middle": 4.4, "highest": 2.9}, "thermal_pressure_at_300_K_MPa_per_K": 4.1, "zero_point_swelling_percent_of_volume": 0.58, "volume_at_300_K_Å3_per_atom": 18.39, "density_at_300_K_g_per_cm3": 4.4, "static_bulk_modulus_GPa": 102, "bulk_modulus_at_0_K_GPa": 100, "bulk_modulus_at_300_K_GPa": 96, "heat_capacity_at_constant_pressure_at_300_K_J_per_K_mol_atoms": 23.5, "specific_heat_at_300_K_J_per_g_K": 0.482, "electrons_part_of_heat_capacity_J_per_K_mol_atoms": 0.4}, "structure": {"cell": {"a": 4.156, "c": 14.692}, "sites": [["Sc", "4c", 0, 0.5, 0], ["Sc", "4e", 0, 0, 0.1728], ["Ge", "4e", 0, 0, 0.3618], ["O", "2a", 0, 0, 0]], "relaxed_in": "r²SCAN", "starting_structure": "a calculated one from the Alexandria database"}, "ground_state": {"method": "r²SCAN", "program": "dft", "energy_above_hull_meV_per_atom": 99, "magnetic_order": "ferromagnetic"}, "notes_on_the_results": {"notes": ["By 500 K its length along an axis has changed by over 1.7%, beyond which this first-order theory isn't trusted. At face value, and if the crystal stays solid, its mean coefficients in 10⁻⁶/K are 14.2 at 500 K, 14.4 at 700 K, 14.6 at 1000 K, 14.6 at 1300 K and an average of 14.3 from 300 to 1000 K, none of which is counted as a result.", "The full quasi-harmonic approximation, which lets the crystal soften as it swells, runs away by 300 K. So the first-order values are less sure than usual, above all along an axis.", "No mode at these wavevectors has a negative Grüneisen parameter.", "In DFT the crystal passes our test of stability at the wavevectors that give these numbers, near the volume that zero-point motion gives it. It is stable throughout the zone in the learned potential PET-OMat, on a structure that the potential relaxed and DFT didn't.", "A separate calculation of its harmonic spectrum, by frozen waves, found no imaginary mode at its own wavevectors."]}, "run_times": {"this_property": ["The learned potential PET-OMat, relaxation, and quasi-harmonic phonons in supercells (7-atom unit cell): 2.1 min on 4 vCPUs (AMD EPYC).", "r²SCAN single point, 14 runs (7 atoms, 800 k-points, spin-polarised): 73 to 93 s each on 4 vCPUs, summing to 19 min.", "r²SCAN single point, 72 runs (28 atoms, spin-polarised): from 2.9 min (60 k-points) to 5.6 min (64 k-points) on 16 vCPUs, summing to 4.8 h.", "Together these used 78 vCPU-hours."]}}